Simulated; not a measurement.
{"formula": "C22H26N4O2S2", "space_group": "P-1", "property": "orbital make-up of the electronic states", "method": {"name": "r²SCAN+rVV10, with Löwdin's projections of the states", "program": "our DFT code", "known_error": "In our tests on 61 crystals, our DFT code and VASP agreed within 0.05 eV on a centre and 1 point on a share nine times in ten, but another choice of orbitals often changes a share by 10 to 60% of itself, and typically moves a centre by 0.1 eV, or by 0.3 for an early metal's d and 0.7 for a metal's p."}, "notes": ["Our DFT code projects the states on free atoms' orbitals, made orthogonal by Löwdin's method, and our own script averages over energy, so counts and shares are approximate.", "A shell's centre is the mean energy of the middle 80% of its filled states, over all its element's atoms, and its marks are the means around their 10% and 90% points. Its count includes its share of the bonds, so a formally empty shell has one too.", "Energies are from the valence-band top, and states are counted down to −12 eV. A shell may have gaps between its marks, so its centre is a mean and needn't be a level. Weight in a distant band can pull a mark far out, and the centre too.", "The shares of the highest filled and the lowest empty state are means over any states that are degenerate with them. Those within 0.3 eV can differ, since a flatter band nearby can outweigh that state.", "The rest of the states lies in shells that aren't named, such as most elements' outer s, or in no orbital, as between the atoms.", "The remaining notes are on the crystal's structure and ground state.", "In a crystal of molecules, the gap in r²SCAN+rVV10 was typically 35 to 45% narrower than by G₀W₀ in our tests."], "caution": "Some of these results are doubtful; see the notes after them.", "values": {"filled_shells": {"C 2p": {"electrons_per_atom": 2.8, "centre_eV": -5.02, "lower_mark_eV": -9.5, "upper_mark_eV": -1.5}, "H 1s": {"electrons_per_atom": 0.7, "centre_eV": -5.69, "lower_mark_eV": -9.9, "upper_mark_eV": -2.7}, "O 2p": {"electrons_per_atom": 4.6, "centre_eV": -3.84, "lower_mark_eV": -7.3, "upper_mark_eV": -1.4}, "N 2p": {"electrons_per_atom": 3.6, "centre_eV": -6.03, "lower_mark_eV": -10.2, "upper_mark_eV": -1.2}, "S 3p": {"electrons_per_atom": 4.4, "centre_eV": -1.14, "lower_mark_eV": -4.7, "upper_mark_eV": 0.0}}, "shares_within_0.3_eV_of_the_valence_band_top_percent": {"S 3p": 88, "N 2p": 5, "C 2p": 4, "H 1s": 1, "O 2p": 1, "the rest": 2}, "shares_within_0.3_eV_of_the_conduction_band_bottom_percent": {"C 2p": 67, "O 2p": 13, "N 2p": 8, "S 3p": 6, "H 1s": 1, "the rest": 4}, "shares_of_the_highest_filled_state_percent": {"S 3p": 91, "C 2p": 3, "N 2p": 2, "H 1s": 1, "the rest": 2}, "shares_of_the_lowest_empty_state_percent": {"C 2p": 70, "O 2p": 12, "N 2p": 8, "S 3p": 5, "the rest": 4}}, "structure": {"cell": {"a": 4.685, "b": 9.956, "c": 11.182, "alpha": 96.64, "beta": 95.59, "gamma": 88.99}, "sites": [["C", "2i", 0.0312, 0.2198, 0.3772], ["C", "2i", 0.0323, 0.8106, 0.1061], ["C", "2i", 0.0614, 0.4294, 0.9855], ["C", "2i", 0.057, 0.5251, 0.6996], ["C", "2i", 0.1629, 0.4538, 0.3892], ["C", "2i", 0.1633, 0.6714, 0.0748], ["C", "2i", 0.1828, 0.7607, 0.7152], ["C", "2i", 0.2062, 0.3267, 0.4278], ["C", "2i", 0.2264, 0.6324, 0.7532], ["C", "2i", 0.3546, 0.9323, 0.2681], ["C", "2i", 0.3687, 0.8718, 0.776], ["H", "2i", 0.0667, 0.1211, 0.4083], ["H", "2i", 0.0807, 0.1545, 0.9749], ["H", "2i", 0.1207, 0.1933, 0.8265], ["H", "2i", 0.0958, 0.4241, 0.7252], ["H", "2i", 0.1587, 0.393, 0.0691], ["H", "2i", 0.2356, 0.4342, 0.9275], ["H", "2i", 0.2683, 0.636, 0.1574], ["H", "2i", 0.2956, 0.5382, 0.4299], ["H", "2i", 0.3292, 0.6816, 0.0143], ["H", "2i", 0.3317, 0.9681, 0.0952], ["H", "2i", 0.3731, 0.3091, 0.4985], ["H", "2i", 0.3758, 0.9498, 0.6132], ["H", "2i", 0.3983, 0.618, 0.8227], ["O", "2i", 0.455, 0.8773, 0.8841], ["N", "2i", 0.2476, 0.9112, 0.1532], ["N", "2i", 0.4418, 0.9659, 0.7032], ["S", "2i", 0.2526, 0.8494, 0.3794]], "relaxed_in": "r²SCAN+rVV10", "starting_structure": "a measured one from the Crystallography Open Database"}, "ground_state": {"method": "r²SCAN+rVV10", "program": "our DFT code", "energy_above_hull_meV_per_atom": 147, "magnetic_order": "none"}, "notes_on_the_results": {"notes": ["What a shell has below the lowest energy that is counted, as in the 2s bands of N, O and F, is left out, so its count can be short. That limit may run through a band here, so the marks and centres of N 2p may depend on it.", "The remaining notes are on the crystal's structure and ground state.", "Its volume ends 6% smaller than in the measured structure from which it began. The calculation leaves out thermal and zero-point expansion."]}, "run_times": {"this_property": ["Our DFT code, r²SCAN+rVV10 single point with density of states (56 atoms, 54 k-points, 360-point k-mesh for the density of states): 2.3 min on 16 vCPUs (AMD EPYC)."]}}